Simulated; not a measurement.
{"material": "amorphous La₀.₇Nb₀.₃O₁.₈ on GaN", "family": "amorphous insulators on GaN and silicon carbide", "design": {"channel": "GaN", "host": "La", "guest": "Nb", "share": 0.3, "nitrogen": 0}, "what": "one periodic stack of amorphous La₀.₇Nb₀.₃O₁.₈ and GaN(0001), with two interfaces", "formula": "Ga120La25Nb11H18N120O74", "method": "Quenched from the melt with the learned potential PET-MAD, and partly relaxed in r²SCAN with the channel's inner planes held. The barriers use this stack's line-up, HSE06 edges for the channel, and dielectric-dependent PBE0 edges for the vibrating glass. The channel is two mirrored halves, whose backs are capped with hydrogen and face each other across a gap.", "check_against_measurements": {"summary": "Barriers for holes were compared with 18 photoemission values from three groups, mostly of simple oxides on GaN. A change of insulator within one group's values was 0.63 eV off, against 1.03 eV for predicting no change, but among the metal oxides alone it was hardly better than predicting no change. Barriers for electrons failed the same check (1.6 eV off, no better than no change), and oxynitrides, the interface's own dipole and the other properties are unchecked.", "properties": {"barrier for holes": {"bar": "missed, with an error in a change of 0.63 eV, where 0.5 was allowed and predicting no change gives 1.03", "least_change_taken_as_resolved": "0.65 eV"}}, "failed": {"barrier for electrons": "an error in a change of 1.63 eV, against a bar of 0.50 and 1.60 for predicting no change"}}, "known_limit": "Against 12 measured cases on GaN and SiC, ten of this method's conduction edges were within about 0.8 eV, as often high as low. MgO's was about 3 eV too low, and that of an oxide of Al and Ti 1.5 eV too high. So a change in the barrier for electrons between insulators was no better than predicting none.", "caveats": ["By our own rule, a cell is partly crystallised if its cations' strongest Bragg peak is over half a perfect crystal's. Glassy ones have 0.15 to 0.4 of it, and some lie between.", "The hybrid's gaps of these glasses can miss those of real films by about 2 eV either way. Silica's is 9.9 eV against a measured 8.9 (Afanas'ev and Stesmans, 2000), and MgO's barriers on GaN are 2.3 eV for holes and 0.1 for electrons, against a measured 1.2 and 2.8 (Supardan and colleagues, 2019)."], "against_photoemission": "This very pair wasn't compared. In the check's La₂O₃ on GaN, the barrier for holes is 0.97 eV below one group's measured value. This design may miss by another amount.", "quench_ps": 13.8, "partly_crystallised": false, "strongest_bragg_peak_of_the_cations": 0.444, "barriers_ev": {"electrons": 1.432, "holes": 0.794}, "r2scan_gap_at_one_k_point_ev": 2.377, "largest_force_left_ev_angstrom": 0.105, "structure_from_learned_potential": {"lattice_angstrom": [[9.567, 5.524, 0.0], [-9.567, 5.524, 0.0], [0.0, 0.0, 46.522]], "sites_fractional": [["Ga", 0.0147, 0.4975, 0.6038], ["Ga", 0.1736, 0.8375, 0.6039], ["Ga", 0.0062, 0.0053, 0.6042], ["Ga", 0.183, 0.3349, 0.6017], ["Ga", 0.3407, 0.6669, 0.5931], ["Ga", 0.341, 0.1652, 0.6049], ["Ga", 0.5152, 0.5032, 0.6033], ["Ga", 0.6773, 0.829, 0.6021], ["Ga", 0.5042, 0.9997, 0.6038], ["Ga", 0.6732, 0.3325, 0.6039], ["Ga", 0.8453, 0.6681, 0.6033], ["Ga", 0.8379, 0.1639, 0.6042], ["N", 0.1731, 0.6689, 0.5887], ["N", 0.3402, 0.0001, 0.5894], ["N", 0.1769, 0.1656, 0.5891], ["N", 0.348, 0.5038, 0.588], ["N", 0.5094, 0.8355, 0.5898], ["N", 0.5066, 0.3325, 0.5901], ["N", 0.6784, 0.6655, 0.588], ["N", 0.8378, 0.9995, 0.5891], ["N", 0.6714, 0.1657, 0.59], ["N", 0.8438, 0.4976, 0.5911], ["N", 0.0075, 0.8371, 0.5899], ["N", 0.0092, 0.3296, 0.5898], ["Ga", 0.1646, 0.6671, 0.5462], ["Ga", 0.334, 0.0005, 0.5476], ["Ga", 0.1679, 0.1653, 0.5474], ["Ga", 0.3349, 0.4978, 0.5457], ["Ga", 0.5039, 0.8369, 0.5463], ["Ga", 0.5004, 0.3324, 0.5478], ["Ga", 0.6681, 0.6662, 0.5468], ["Ga", 0.8348, 0.0007, 0.5474], ["Ga", 0.6677, 0.167, 0.5477], ["Ga", 0.8341, 0.4995, 0.548], ["Ga", 0.0006, 0.8343, 0.5478], ["Ga", 0.0005, 0.3322, 0.5476], ["N", 0.0, 0.5, 0.5335], ["N", 0.1667, 0.8333, 0.5335], ["N", 0.0, 0.0, 0.5335], ["N", 0.1667, 0.3333, 0.5335], ["N", 0.3333, 0.6667, 0.5335], ["N", 0.3333, 0.1667, 0.5335], ["N", 0.5, 0.5, 0.5335], ["N", 0.6667, 0.8333, 0.5335], ["N", 0.5, 0.0, 0.5335], ["N", 0.6667, 0.3333, 0.5335], ["N", 0.8333, 0.6667, 0.5335], ["N", 0.8333, 0.1667, 0.5335], ["Ga", 0.0, 0.5, 0.4915], ["Ga", 0.1667, 0.8333, 0.4915], ["Ga", 0.0, 0.0, 0.4915], ["Ga", 0.1667, 0.3333, 0.4915], ["Ga", 0.3333, 0.6667, 0.4915], ["Ga", 0.3333, 0.1667, 0.4915], ["Ga", 0.5, 0.5, 0.4915], ["Ga", 0.6667, 0.8333, 0.4915], ["Ga", 0.5, 0.0, 0.4915], ["Ga", 0.6667, 0.3333, 0.4915], ["Ga", 0.8333, 0.6667, 0.4915], ["Ga", 0.8333, 0.1667, 0.4915], ["N", 0.1667, 0.6667, 0.4777], ["N", 0.3333, 1.0, 0.4777], ["N", 0.1667, 0.1667, 0.4777], ["N", 0.3333, 0.5, 0.4777], ["N", 0.5, 0.8333, 0.4777], ["N", 0.5, 0.3333, 0.4777], ["N", 0.6667, 0.6667, 0.4777], ["N", 0.8333, 1.0, 0.4777], ["N", 0.6667, 0.1667, 0.4777], ["N", 0.8333, 0.5, 0.4777], ["N", 0.0, 0.8333, 0.4777], ["N", 1.0, 0.3333, 0.4777], ["Ga", 0.1667, 0.6667, 0.4356], ["Ga", 0.3333, 1.0, 0.4356], ["Ga", 0.1667, 0.1667, 0.4356], ["Ga", 0.3333, 0.5, 0.4356], ["Ga", 0.5, 0.8333, 0.4356], ["Ga", 0.5, 0.3333, 0.4356], ["Ga", 0.6667, 0.6667, 0.4356], ["Ga", 0.8333, 1.0, 0.4356], ["Ga", 0.6667, 0.1667, 0.4356], ["Ga", 0.8333, 0.5, 0.4356], ["Ga", 0.0, 0.8333, 0.4356], ["Ga", 1.0, 0.3333, 0.4356], ["N", 0.0, 0.5, 0.4219], ["N", 0.1667, 0.8333, 0.4219], ["N", 0.0, 0.0, 0.4219], ["N", 0.1667, 0.3333, 0.4219], ["N", 0.3333, 0.6667, 0.4219], ["N", 0.3333, 0.1667, 0.4219], ["N", 0.5, 0.5, 0.4219], ["N", 0.6667, 0.8333, 0.4219], ["N", 0.5, 0.0, 0.4219], ["N", 0.6667, 0.3333, 0.4219], ["N", 0.8333, 0.6667, 0.4219], ["N", 0.8333, 0.1667, 0.4219], ["Ga", 0.0, 0.5, 0.3798], ["Ga", 0.1667, 0.8333, 0.3798], ["Ga", 0.0, 0.0, 0.3798], ["Ga", 0.1667, 0.3333, 0.3798], ["Ga", 0.3333, 0.6667, 0.3798], ["Ga", 0.3333, 0.1667, 0.3798], ["Ga", 0.5, 0.5, 0.3798], ["Ga", 0.6667, 0.8333, 0.3798], ["Ga", 0.5, 0.0, 0.3798], ["Ga", 0.6667, 0.3333, 0.3798], ["Ga", 0.8333, 0.6667, 0.3798], ["Ga", 0.8333, 0.1667, 0.3798], ["N", 0.1667, 0.6667, 0.366], ["N", 0.3333, 1.0, 0.366], ["N", 0.1667, 0.1667, 0.366], ["N", 0.3333, 0.5, 0.366], ["N", 0.5, 0.8333, 0.366], ["N", 0.5, 0.3333, 0.366], ["N", 0.6667, 0.6667, 0.366], ["N", 0.8333, 1.0, 0.366], ["N", 0.6667, 0.1667, 0.366], ["N", 0.8333, 0.5, 0.366], ["N", 0.0, 0.8333, 0.366], ["N", 1.0, 0.3333, 0.366], ["H", 0.3333, 1.0, 0.3441], ["H", 0.1667, 0.1667, 0.3441], ["H", 0.3333, 0.5, 0.3441], ["H", 0.5, 0.8333, 0.3441], ["H", 0.6667, 0.6667, 0.3441], ["H", 0.6667, 0.1667, 0.3441], ["H", 0.8333, 0.5, 0.3441], ["H", 0.0, 0.8333, 0.3441], ["H", 1.0, 0.3333, 0.3441], ["Ga", 0.9887, 0.4929, 0.9982], ["Ga", 0.158, 0.8343, 0.002], ["Ga", 0.9954, 0.0069, 0.0032], ["Ga", 0.1657, 0.3406, 0.9983], ["Ga", 0.3227, 0.6739, 0.0], ["Ga", 0.3261, 0.1671, 0.0001], ["Ga", 0.4956, 0.4959, 0.999], ["Ga", 0.6583, 0.8303, 0.9997], ["Ga", 0.4957, 0.0012, 0.0005], ["Ga", 0.6501, 0.3261, 0.9988], ["Ga", 0.8301, 0.6741, 0.0031], ["Ga", 0.8255, 0.1631, 0.0006], ["N", 0.1516, 0.6632, 0.0136], ["N", 0.3289, 0.9999, 0.0133], ["N", 0.1631, 0.1731, 0.0138], ["N", 0.3324, 0.5076, 0.0125], ["N", 0.4946, 0.835, 0.0139], ["N", 0.491, 0.3313, 0.0147], ["N", 0.6587, 0.6655, 0.0136], ["N", 0.8239, 0.9965, 0.0143], ["N", 0.6614, 0.1673, 0.0136], ["N", 0.8226, 0.4988, 0.0121], ["N", 0.9962, 0.8393, 0.0157], ["N", 0.9937, 0.3301, 0.0132], ["Ga", 0.1644, 0.6654, 0.0558], ["Ga", 0.3334, 0.0006, 0.0559], ["Ga", 0.1672, 0.1687, 0.0559], ["Ga", 0.3335, 0.5009, 0.055], ["Ga", 0.4994, 0.8334, 0.0558], ["Ga", 0.4994, 0.3335, 0.056], ["Ga", 0.6647, 0.6663, 0.0559], ["Ga", 0.8316, 0.9994, 0.0563], ["Ga", 0.6662, 0.1672, 0.0558], ["Ga", 0.8321, 0.499, 0.0551], ["Ga", 0.9999, 0.8341, 0.0571], ["Ga", 0.9998, 0.333, 0.0553], ["N", 0.0, 0.5, 0.0696], ["N", 0.1667, 0.8333, 0.0696], ["N", 0.0, 0.0, 0.0696], ["N", 0.1667, 0.3333, 0.0696], ["N", 0.3333, 0.6667, 0.0696], ["N", 0.3333, 0.1667, 0.0696], ["N", 0.5, 0.5, 0.0696], ["N", 0.6667, 0.8333, 0.0696], ["N", 0.5, 0.0, 0.0696], ["N", 0.6667, 0.3333, 0.0696], ["N", 0.8333, 0.6667, 0.0696], ["N", 0.8333, 0.1667, 0.0696], ["Ga", 0.0, 0.5, 0.1117], ["Ga", 0.1667, 0.8333, 0.1117], ["Ga", 0.0, 0.0, 0.1117], ["Ga", 0.1667, 0.3333, 0.1117], ["Ga", 0.3333, 0.6667, 0.1117], ["Ga", 0.3333, 0.1667, 0.1117], ["Ga", 0.5, 0.5, 0.1117], ["Ga", 0.6667, 0.8333, 0.1117], ["Ga", 0.5, 0.0, 0.1117], ["Ga", 0.6667, 0.3333, 0.1117], ["Ga", 0.8333, 0.6667, 0.1117], ["Ga", 0.8333, 0.1667, 0.1117], ["N", 0.1667, 0.6667, 0.1254], ["N", 0.3333, 1.0, 0.1254], ["N", 0.1667, 0.1667, 0.1254], ["N", 0.3333, 0.5, 0.1254], ["N", 0.5, 0.8333, 0.1254], ["N", 0.5, 0.3333, 0.1254], ["N", 0.6667, 0.6667, 0.1254], ["N", 0.8333, 1.0, 0.1254], ["N", 0.6667, 0.1667, 0.1254], ["N", 0.8333, 0.5, 0.1254], ["N", 0.0, 0.8333, 0.1254], ["N", 1.0, 0.3333, 0.1254], ["Ga", 0.1667, 0.6667, 0.1675], ["Ga", 0.3333, 1.0, 0.1675], ["Ga", 0.1667, 0.1667, 0.1675], ["Ga", 0.3333, 0.5, 0.1675], ["Ga", 0.5, 0.8333, 0.1675], ["Ga", 0.5, 0.3333, 0.1675], ["Ga", 0.6667, 0.6667, 0.1675], ["Ga", 0.8333, 1.0, 0.1675], ["Ga", 0.6667, 0.1667, 0.1675], ["Ga", 0.8333, 0.5, 0.1675], ["Ga", 0.0, 0.8333, 0.1675], ["Ga", 1.0, 0.3333, 0.1675], ["N", 0.0, 0.5, 0.1812], ["N", 0.1667, 0.8333, 0.1812], ["N", 0.0, 0.0, 0.1812], ["N", 0.1667, 0.3333, 0.1812], ["N", 0.3333, 0.6667, 0.1812], ["N", 0.3333, 0.1667, 0.1812], ["N", 0.5, 0.5, 0.1812], ["N", 0.6667, 0.8333, 0.1812], ["N", 0.5, 0.0, 0.1812], ["N", 0.6667, 0.3333, 0.1812], ["N", 0.8333, 0.6667, 0.1812], ["N", 0.8333, 0.1667, 0.1812], ["Ga", 0.0, 0.5, 0.2233], ["Ga", 0.1667, 0.8333, 0.2233], ["Ga", 0.0, 0.0, 0.2233], ["Ga", 0.1667, 0.3333, 0.2233], ["Ga", 0.3333, 0.6667, 0.2233], ["Ga", 0.3333, 0.1667, 0.2233], ["Ga", 0.5, 0.5, 0.2233], ["Ga", 0.6667, 0.8333, 0.2233], ["Ga", 0.5, 0.0, 0.2233], ["Ga", 0.6667, 0.3333, 0.2233], ["Ga", 0.8333, 0.6667, 0.2233], ["Ga", 0.8333, 0.1667, 0.2233], ["N", 0.1667, 0.6667, 0.2371], ["N", 0.3333, 1.0, 0.2371], ["N", 0.1667, 0.1667, 0.2371], ["N", 0.3333, 0.5, 0.2371], ["N", 0.5, 0.8333, 0.2371], ["N", 0.5, 0.3333, 0.2371], ["N", 0.6667, 0.6667, 0.2371], ["N", 0.8333, 1.0, 0.2371], ["N", 0.6667, 0.1667, 0.2371], ["N", 0.8333, 0.5, 0.2371], ["N", 0.0, 0.8333, 0.2371], ["N", 1.0, 0.3333, 0.2371], ["H", 0.3333, 1.0, 0.259], ["H", 0.1667, 0.1667, 0.259], ["H", 0.3333, 0.5, 0.259], ["H", 0.5, 0.8333, 0.259], ["H", 0.6667, 0.6667, 0.259], ["H", 0.6667, 0.1667, 0.259], ["H", 0.8333, 0.5, 0.259], ["H", 0.0, 0.8333, 0.259], ["H", 1.0, 0.3333, 0.259], ["Nb", 0.9921, 0.8756, 0.942], ["Nb", 0.418, 0.6169, 0.7216], ["O", 0.7996, 0.6531, 0.7713], ["O", 0.1848, 0.8355, 0.6429], ["Nb", 0.6391, 0.9776, 0.9387], ["O", 0.566, 0.5157, 0.6416], ["O", 0.7567, 0.1738, 0.8452], ["O", 0.4861, 0.8338, 0.9122], ["La", 0.983, 0.2976, 0.9311], ["La", 0.9025, 0.491, 0.6746], ["Nb", 0.0459, 0.5925, 0.8905], ["O", 0.1032, 0.1509, 0.843], ["O", 0.2761, 0.391, 0.8117], ["La", 0.2697, 0.3953, 0.8616], ["La", 0.5686, 0.918, 0.861], ["O", 0.8406, 0.8359, 0.6882], ["O", 0.1039, 0.6889, 0.6975], ["O", 0.0397, 0.3707, 0.8558], ["Nb", 0.5326, 0.161, 0.6662], ["O", 0.1277, 0.2229, 0.7598], ["O", 0.4577, 0.8106, 0.7005], ["O", 0.1005, 0.9812, 0.9075], ["O", 0.0147, 0.6985, 0.9172], ["O", 0.3537, 0.9669, 0.7549], ["La", 0.0888, 0.9337, 0.6751], ["O", 0.7994, 0.1261, 0.9607], ["O", 0.7034, 0.1917, 0.7642], ["O", 0.8309, 0.8383, 0.9121], ["O", 0.8333, 0.157, 0.6436], ["O", 0.8504, 0.7189, 0.9632], ["O", 0.6036, 0.4135, 0.9073], ["O", 0.6228, 0.1113, 0.6942], ["La", 0.3922, 0.3754, 0.677], ["O", 0.5094, 0.2892, 0.7672], ["O", 0.7068, 0.0795, 0.9044], ["O", 0.8004, 0.027, 0.7254], ["O", 0.6737, 0.3139, 0.6455], ["O", 0.168, 0.5373, 0.9047], ["O", 0.5059, 0.0046, 0.959], ["La", 0.703, 0.9653, 0.6743], ["Nb", 0.1199, 0.1671, 0.7979], ["La", 0.1371, 0.7311, 0.7473], ["La", 0.7838, 0.5059, 0.9392], ["O", 0.0117, 0.6023, 0.8486], ["O", 0.411, 0.1352, 0.9073], ["O", 0.9907, 0.0148, 0.9623], ["Nb", 0.2062, 0.7321, 0.8351], ["O", 0.4973, 0.4801, 0.959], ["O", 0.8752, 0.427, 0.8979], ["O", 0.0155, 0.0361, 0.6429], ["Nb", 0.9361, 0.9534, 0.8826], ["O", 0.4654, 0.2211, 0.6983], ["O", 0.0806, 0.9088, 0.7303], ["La", 0.4176, 0.666, 0.7932], ["O", 0.6974, 0.3892, 0.825], ["O", 0.6762, 0.7998, 0.6409], ["O", 0.3312, 0.3586, 0.9105], ["La", 0.8271, 0.7681, 0.816], ["O", 0.4768, 0.0577, 0.8523], ["La", 0.0514, 0.2608, 0.668], ["La", 0.91, 0.4246, 0.8088], ["O", 0.3088, 0.7094, 0.9615], ["O", 0.217, 0.7917, 0.8775], ["O", 0.7313, 0.5393, 0.6951], ["O", 0.9661, 0.9773, 0.7909], ["O", 0.1548, 0.6308, 0.8002], ["O", 0.5923, 0.6436, 0.8194], ["La", 0.4853, 0.0846, 0.7979], ["O", 0.5022, 0.9911, 0.6444], ["O", 0.5613, 0.6476, 0.6903], ["O", 0.8612, 0.6692, 0.6434], ["O", 0.9876, 0.8599, 0.8566], ["O", 0.4279, 0.4575, 0.731], ["La", 0.3021, 0.8786, 0.9282], ["O", 0.2782, 0.5186, 0.6918], ["O", 0.9462, 0.4514, 0.9598], ["O", 0.6394, 0.8271, 0.9593], ["La", 0.2618, 0.0508, 0.8615], ["O", 0.2418, 0.3571, 0.639], ["Nb", 0.4361, 0.2911, 0.9314], ["O", 0.1737, 0.3773, 0.9595], ["La", 0.7036, 0.4292, 0.7439], ["O", 0.2433, 0.9007, 0.8209], ["O", 0.274, 0.1418, 0.7974], ["O", 0.3202, 0.1744, 0.9608], ["La", 0.9272, 0.2559, 0.7454], ["O", 0.1396, 0.8677, 0.9625], ["La", 0.563, 0.9655, 0.7404], ["Nb", 0.7107, 0.6636, 0.668], ["O", 0.9388, 0.338, 0.7006], ["O", 0.9809, 0.1467, 0.8891], ["La", 0.4979, 0.401, 0.8085], ["O", 0.4145, 0.2915, 0.8527], ["O", 0.3736, 0.1604, 0.6444], ["O", 0.6094, 0.3087, 0.9597], ["O", 0.8065, 0.954, 0.8529], ["La", 0.6314, 0.2807, 0.8725], ["La", 0.3829, 0.582, 0.9367], ["La", 0.8477, 0.8515, 0.7407], ["O", 0.0634, 0.5037, 0.6422], ["La", 0.288, 0.1444, 0.739], ["O", 0.2961, 0.641, 0.7479], ["La", 0.2771, 0.7124, 0.6667], ["Nb", 0.9276, 0.183, 0.8476], ["O", 0.9283, 0.4774, 0.7597], ["O", 0.1801, 0.1727, 0.6948], ["O", 0.3515, 0.6929, 0.8437], ["O", 0.5752, 0.7511, 0.7493], ["O", 0.522, 0.9009, 0.802], ["O", 0.9632, 0.2239, 0.8066]]}, "structure_after_r2scan": {"lattice_angstrom": [[9.567, 5.524, 0.0], [-9.567, 5.524, 0.0], [0.0, 0.0, 46.522]], "sites_fractional": [["Ga", 0.0121, 0.4957, 0.6038], ["Ga", 0.1714, 0.8367, 0.6042], ["Ga", 0.0027, 0.0033, 0.6046], ["Ga", 0.1789, 0.3326, 0.6018], ["Ga", 0.3389, 0.6653, 0.5935], ["Ga", 0.3386, 0.1637, 0.6044], ["Ga", 0.513, 0.5006, 0.6032], ["Ga", 0.6733, 0.8259, 0.603], ["Ga", 0.5018, 0.9985, 0.6035], ["Ga", 0.6703, 0.3304, 0.6041], ["Ga", 0.8425, 0.6666, 0.6039], ["Ga", 0.8349, 0.1622, 0.604], ["N", 0.1715, 0.6678, 0.5888], ["N", 0.3377, 0.9985, 0.5891], ["N", 0.1739, 0.1636, 0.5891], ["N", 0.3459, 0.5018, 0.5881], ["N", 0.5074, 0.8341, 0.5895], ["N", 0.505, 0.3308, 0.5896], ["N", 0.6763, 0.6639, 0.5882], ["N", 0.834, 0.9965, 0.5892], ["N", 0.6691, 0.1646, 0.5896], ["N", 0.8414, 0.4965, 0.5911], ["N", 0.0047, 0.8353, 0.59], ["N", 0.0067, 0.3281, 0.5894], ["Ga", 0.1646, 0.6673, 0.5465], ["Ga", 0.3337, 0.0003, 0.5477], ["Ga", 0.1675, 0.1649, 0.5476], ["Ga", 0.3349, 0.4976, 0.546], ["Ga", 0.5039, 0.8368, 0.5466], ["Ga", 0.5004, 0.3322, 0.5478], ["Ga", 0.6682, 0.6664, 0.5471], ["Ga", 0.8342, 0.0001, 0.5477], ["Ga", 0.6674, 0.1669, 0.5478], ["Ga", 0.8337, 0.4994, 0.5483], ["Ga", 0.0001, 0.8341, 0.5481], ["Ga", 0.0001, 0.332, 0.5477], ["N", 0.0, 0.5, 0.5335], ["N", 0.1667, 0.8333, 0.5335], ["N", 0.0, 0.0, 0.5335], ["N", 0.1667, 0.3333, 0.5335], ["N", 0.3333, 0.6667, 0.5335], ["N", 0.3333, 0.1667, 0.5335], ["N", 0.5, 0.5, 0.5335], ["N", 0.6667, 0.8333, 0.5335], ["N", 0.5, 0.0, 0.5335], ["N", 0.6667, 0.3333, 0.5335], ["N", 0.8333, 0.6667, 0.5335], ["N", 0.8333, 0.1667, 0.5335], ["Ga", 0.0, 0.5, 0.4915], ["Ga", 0.1667, 0.8333, 0.4915], ["Ga", 0.0, 0.0, 0.4915], ["Ga", 0.1667, 0.3333, 0.4915], ["Ga", 0.3333, 0.6667, 0.4915], ["Ga", 0.3333, 0.1667, 0.4915], ["Ga", 0.5, 0.5, 0.4915], ["Ga", 0.6667, 0.8333, 0.4915], ["Ga", 0.5, 0.0, 0.4915], ["Ga", 0.6667, 0.3333, 0.4915], ["Ga", 0.8333, 0.6667, 0.4915], ["Ga", 0.8333, 0.1667, 0.4915], ["N", 0.1667, 0.6667, 0.4777], ["N", 0.3333, 1.0, 0.4777], ["N", 0.1667, 0.1667, 0.4777], ["N", 0.3333, 0.5, 0.4777], ["N", 0.5, 0.8333, 0.4777], ["N", 0.5, 0.3333, 0.4777], ["N", 0.6667, 0.6667, 0.4777], ["N", 0.8333, 1.0, 0.4777], ["N", 0.6667, 0.1667, 0.4777], ["N", 0.8333, 0.5, 0.4777], ["N", 0.0, 0.8333, 0.4777], ["N", 1.0, 0.3333, 0.4777], ["Ga", 0.1667, 0.6667, 0.4356], ["Ga", 0.3333, 1.0, 0.4356], ["Ga", 0.1667, 0.1667, 0.4356], ["Ga", 0.3333, 0.5, 0.4356], ["Ga", 0.5, 0.8333, 0.4356], ["Ga", 0.5, 0.3333, 0.4356], ["Ga", 0.6667, 0.6667, 0.4356], ["Ga", 0.8333, 1.0, 0.4356], ["Ga", 0.6667, 0.1667, 0.4356], ["Ga", 0.8333, 0.5, 0.4356], ["Ga", 0.0, 0.8333, 0.4356], ["Ga", 1.0, 0.3333, 0.4356], ["N", 0.0, 0.5, 0.4219], ["N", 0.1667, 0.8333, 0.4219], ["N", 0.0, 0.0, 0.4219], ["N", 0.1667, 0.3333, 0.4219], ["N", 0.3333, 0.6667, 0.4219], ["N", 0.3333, 0.1667, 0.4219], ["N", 0.5, 0.5, 0.4219], ["N", 0.6667, 0.8333, 0.4219], ["N", 0.5, 0.0, 0.4219], ["N", 0.6667, 0.3333, 0.4219], ["N", 0.8333, 0.6667, 0.4219], ["N", 0.8333, 0.1667, 0.4219], ["Ga", 0.0, 0.5, 0.3798], ["Ga", 0.1667, 0.8333, 0.3798], ["Ga", 0.0, 0.0, 0.3798], ["Ga", 0.1667, 0.3333, 0.3798], ["Ga", 0.3333, 0.6667, 0.3798], ["Ga", 0.3333, 0.1667, 0.3798], ["Ga", 0.5, 0.5, 0.3798], ["Ga", 0.6667, 0.8333, 0.3798], ["Ga", 0.5, 0.0, 0.3798], ["Ga", 0.6667, 0.3333, 0.3798], ["Ga", 0.8333, 0.6667, 0.3798], ["Ga", 0.8333, 0.1667, 0.3798], ["N", 0.1667, 0.6667, 0.366], ["N", 0.3333, 1.0, 0.366], ["N", 0.1667, 0.1667, 0.366], ["N", 0.3333, 0.5, 0.366], ["N", 0.5, 0.8333, 0.366], ["N", 0.5, 0.3333, 0.366], ["N", 0.6667, 0.6667, 0.366], ["N", 0.8333, 1.0, 0.366], ["N", 0.6667, 0.1667, 0.366], ["N", 0.8333, 0.5, 0.366], ["N", 0.0, 0.8333, 0.366], ["N", 1.0, 0.3333, 0.366], ["H", 0.3333, 1.0, 0.3441], ["H", 0.1667, 0.1667, 0.3441], ["H", 0.3333, 0.5, 0.3441], ["H", 0.5, 0.8333, 0.3441], ["H", 0.6667, 0.6667, 0.3441], ["H", 0.6667, 0.1667, 0.3441], ["H", 0.8333, 0.5, 0.3441], ["H", 0.0, 0.8333, 0.3441], ["H", 1.0, 0.3333, 0.3441], ["Ga", 0.9888, 0.493, 0.9981], ["Ga", 0.1587, 0.8355, 0.0018], ["Ga", 0.9956, 0.007, 0.0028], ["Ga", 0.1655, 0.3409, 0.998], ["Ga", 0.3233, 0.6748, 1.0], ["Ga", 0.3266, 0.1681, 0.0], ["Ga", 0.4958, 0.4972, 0.9991], ["Ga", 0.6595, 0.8316, 0.9998], ["Ga", 0.4969, 0.0022, 0.0003], ["Ga", 0.6503, 0.3274, 0.9988], ["Ga", 0.8308, 0.6751, 0.0029], ["Ga", 0.8263, 0.1644, 0.0007], ["N", 0.152, 0.6642, 0.0136], ["N", 0.33, 0.0012, 0.0134], ["N", 0.1634, 0.1734, 0.0138], ["N", 0.3321, 0.5082, 0.0126], ["N", 0.4953, 0.8362, 0.014], ["N", 0.4912, 0.3323, 0.0148], ["N", 0.6596, 0.6666, 0.0138], ["N", 0.8248, 0.9976, 0.0145], ["N", 0.6618, 0.1686, 0.0137], ["N", 0.8229, 0.4996, 0.0123], ["N", 0.9969, 0.8403, 0.0158], ["N", 0.9944, 0.331, 0.0135], ["Ga", 0.1643, 0.6655, 0.0556], ["Ga", 0.3337, 0.0008, 0.0557], ["Ga", 0.1671, 0.1687, 0.0557], ["Ga", 0.3334, 0.501, 0.0548], ["Ga", 0.4995, 0.8336, 0.0557], ["Ga", 0.4993, 0.3336, 0.0559], ["Ga", 0.6648, 0.6664, 0.0558], ["Ga", 0.8317, 0.9995, 0.0562], ["Ga", 0.6662, 0.1672, 0.0557], ["Ga", 0.832, 0.4991, 0.0549], ["Ga", 0.9999, 0.8343, 0.057], ["Ga", 0.9999, 0.3331, 0.0553], ["N", 0.0, 0.5, 0.0696], ["N", 0.1667, 0.8333, 0.0696], ["N", 0.0, 0.0, 0.0696], ["N", 0.1667, 0.3333, 0.0696], ["N", 0.3333, 0.6667, 0.0696], ["N", 0.3333, 0.1667, 0.0696], ["N", 0.5, 0.5, 0.0696], ["N", 0.6667, 0.8333, 0.0696], ["N", 0.5, 0.0, 0.0696], ["N", 0.6667, 0.3333, 0.0696], ["N", 0.8333, 0.6667, 0.0696], ["N", 0.8333, 0.1667, 0.0696], ["Ga", 0.0, 0.5, 0.1117], ["Ga", 0.1667, 0.8333, 0.1117], ["Ga", 0.0, 0.0, 0.1117], ["Ga", 0.1667, 0.3333, 0.1117], ["Ga", 0.3333, 0.6667, 0.1117], ["Ga", 0.3333, 0.1667, 0.1117], ["Ga", 0.5, 0.5, 0.1117], ["Ga", 0.6667, 0.8333, 0.1117], ["Ga", 0.5, 0.0, 0.1117], ["Ga", 0.6667, 0.3333, 0.1117], ["Ga", 0.8333, 0.6667, 0.1117], ["Ga", 0.8333, 0.1667, 0.1117], ["N", 0.1667, 0.6667, 0.1254], ["N", 0.3333, 1.0, 0.1254], ["N", 0.1667, 0.1667, 0.1254], ["N", 0.3333, 0.5, 0.1254], ["N", 0.5, 0.8333, 0.1254], ["N", 0.5, 0.3333, 0.1254], ["N", 0.6667, 0.6667, 0.1254], ["N", 0.8333, 1.0, 0.1254], ["N", 0.6667, 0.1667, 0.1254], ["N", 0.8333, 0.5, 0.1254], ["N", 0.0, 0.8333, 0.1254], ["N", 1.0, 0.3333, 0.1254], ["Ga", 0.1667, 0.6667, 0.1675], ["Ga", 0.3333, 1.0, 0.1675], ["Ga", 0.1667, 0.1667, 0.1675], ["Ga", 0.3333, 0.5, 0.1675], ["Ga", 0.5, 0.8333, 0.1675], ["Ga", 0.5, 0.3333, 0.1675], ["Ga", 0.6667, 0.6667, 0.1675], ["Ga", 0.8333, 1.0, 0.1675], ["Ga", 0.6667, 0.1667, 0.1675], ["Ga", 0.8333, 0.5, 0.1675], ["Ga", 0.0, 0.8333, 0.1675], ["Ga", 1.0, 0.3333, 0.1675], ["N", 0.0, 0.5, 0.1812], ["N", 0.1667, 0.8333, 0.1812], ["N", 0.0, 0.0, 0.1812], ["N", 0.1667, 0.3333, 0.1812], ["N", 0.3333, 0.6667, 0.1812], ["N", 0.3333, 0.1667, 0.1812], ["N", 0.5, 0.5, 0.1812], ["N", 0.6667, 0.8333, 0.1812], ["N", 0.5, 0.0, 0.1812], ["N", 0.6667, 0.3333, 0.1812], ["N", 0.8333, 0.6667, 0.1812], ["N", 0.8333, 0.1667, 0.1812], ["Ga", 0.0, 0.5, 0.2233], ["Ga", 0.1667, 0.8333, 0.2233], ["Ga", 0.0, 0.0, 0.2233], ["Ga", 0.1667, 0.3333, 0.2233], ["Ga", 0.3333, 0.6667, 0.2233], ["Ga", 0.3333, 0.1667, 0.2233], ["Ga", 0.5, 0.5, 0.2233], ["Ga", 0.6667, 0.8333, 0.2233], ["Ga", 0.5, 0.0, 0.2233], ["Ga", 0.6667, 0.3333, 0.2233], ["Ga", 0.8333, 0.6667, 0.2233], ["Ga", 0.8333, 0.1667, 0.2233], ["N", 0.1667, 0.6667, 0.2371], ["N", 0.3333, 1.0, 0.2371], ["N", 0.1667, 0.1667, 0.2371], ["N", 0.3333, 0.5, 0.2371], ["N", 0.5, 0.8333, 0.2371], ["N", 0.5, 0.3333, 0.2371], ["N", 0.6667, 0.6667, 0.2371], ["N", 0.8333, 1.0, 0.2371], ["N", 0.6667, 0.1667, 0.2371], ["N", 0.8333, 0.5, 0.2371], ["N", 0.0, 0.8333, 0.2371], ["N", 1.0, 0.3333, 0.2371], ["H", 0.3333, 1.0, 0.259], ["H", 0.1667, 0.1667, 0.259], ["H", 0.3333, 0.5, 0.259], ["H", 0.5, 0.8333, 0.259], ["H", 0.6667, 0.6667, 0.259], ["H", 0.6667, 0.1667, 0.259], ["H", 0.8333, 0.5, 0.259], ["H", 0.0, 0.8333, 0.259], ["H", 1.0, 0.3333, 0.259], ["Nb", 0.9936, 0.8756, 0.9417], ["Nb", 0.4005, 0.6006, 0.7221], ["O", 0.8386, 0.6448, 0.7675], ["O", 0.1779, 0.8351, 0.6431], ["Nb", 0.6417, 0.9777, 0.9388], ["O", 0.5586, 0.5057, 0.6414], ["O", 0.7635, 0.1919, 0.8448], ["O", 0.4907, 0.8413, 0.9122], ["La", 0.9808, 0.2942, 0.9303], ["La", 0.8944, 0.4874, 0.6741], ["Nb", 0.0499, 0.5968, 0.8905], ["O", 0.1028, 0.1533, 0.8406], ["O", 0.3057, 0.4429, 0.8147], ["La", 0.2676, 0.4052, 0.8614], ["La", 0.5692, 0.9321, 0.8605], ["O", 0.8221, 0.8249, 0.6884], ["O", 0.0928, 0.6839, 0.6976], ["O", 0.0394, 0.3731, 0.8541], ["Nb", 0.5257, 0.1572, 0.6657], ["O", 0.0923, 0.1834, 0.7602], ["O", 0.4563, 0.7991, 0.6982], ["O", 0.0997, 0.9827, 0.9079], ["O", 0.0198, 0.701, 0.918], ["O", 0.3391, 0.9599, 0.7546], ["La", 0.0717, 0.9219, 0.6758], ["O", 0.8014, 0.1273, 0.9613], ["O", 0.6822, 0.176, 0.7614], ["O", 0.8311, 0.8322, 0.9127], ["O", 0.8284, 0.1562, 0.6431], ["O", 0.8524, 0.717, 0.9635], ["O", 0.6065, 0.4181, 0.9076], ["O", 0.605, 0.0988, 0.6941], ["La", 0.38, 0.3655, 0.6762], ["O", 0.5048, 0.2864, 0.7659], ["O", 0.7251, 0.0819, 0.9057], ["O", 0.7793, 0.0079, 0.7252], ["O", 0.6704, 0.3101, 0.6452], ["O", 0.1708, 0.537, 0.9038], ["O", 0.5088, 0.0073, 0.9592], ["La", 0.6974, 0.9621, 0.674], ["Nb", 0.0797, 0.1157, 0.7976], ["La", 0.1165, 0.7253, 0.7482], ["La", 0.7887, 0.5073, 0.9391], ["O", 0.0137, 0.6106, 0.8489], ["O", 0.4113, 0.1381, 0.9074], ["O", 0.9915, 0.0139, 0.9624], ["Nb", 0.211, 0.7393, 0.8358], ["O", 0.4971, 0.4845, 0.9595], ["O", 0.8778, 0.4327, 0.8973], ["O", 0.003, 0.029, 0.6431], ["Nb", 0.9312, 0.9502, 0.8828], ["O", 0.4579, 0.2182, 0.6974], ["O", 0.0673, 0.9028, 0.7293], ["La", 0.4217, 0.6719, 0.7938], ["O", 0.7196, 0.4349, 0.8239], ["O", 0.6572, 0.7871, 0.6415], ["O", 0.3363, 0.3627, 0.9108], ["La", 0.832, 0.7044, 0.8163], ["O", 0.4815, 0.0746, 0.8517], ["La", 0.042, 0.2597, 0.6688], ["La", 0.9221, 0.4232, 0.8102], ["O", 0.3098, 0.7089, 0.9616], ["O", 0.2201, 0.799, 0.8781], ["O", 0.7291, 0.5348, 0.6955], ["O", 0.9454, 0.9306, 0.7921], ["O", 0.1519, 0.6382, 0.8009], ["O", 0.6103, 0.6422, 0.813], ["La", 0.4705, 0.0797, 0.7962], ["O", 0.4971, 0.9888, 0.6436], ["O", 0.5409, 0.6157, 0.6913], ["O", 0.8527, 0.6656, 0.6438], ["O", 0.9833, 0.8612, 0.8567], ["O", 0.3818, 0.4304, 0.733], ["La", 0.3047, 0.8827, 0.9283], ["O", 0.2599, 0.5093, 0.6916], ["O", 0.9455, 0.4484, 0.9601], ["O", 0.6414, 0.8284, 0.9598], ["La", 0.2623, 0.0582, 0.8623], ["O", 0.231, 0.3529, 0.639], ["Nb", 0.4384, 0.2928, 0.9313], ["O", 0.1709, 0.3753, 0.9594], ["La", 0.707, 0.3998, 0.7432], ["O", 0.2413, 0.9068, 0.8222], ["O", 0.2592, 0.1384, 0.7962], ["O", 0.3217, 0.1771, 0.961], ["La", 0.9113, 0.2329, 0.7453], ["O", 0.1418, 0.8693, 0.9628], ["La", 0.5401, 0.9452, 0.7388], ["Nb", 0.697, 0.6519, 0.6687], ["O", 0.9157, 0.3254, 0.701], ["O", 0.9976, 0.154, 0.8881], ["La", 0.4842, 0.3973, 0.8061], ["O", 0.4174, 0.2984, 0.8518], ["O", 0.3704, 0.1607, 0.6436], ["O", 0.6099, 0.3124, 0.9599], ["O", 0.8021, 0.9642, 0.8555], ["La", 0.634, 0.3028, 0.8692], ["La", 0.3818, 0.5812, 0.9364], ["La", 0.8294, 0.8301, 0.7413], ["O", 0.0584, 0.5002, 0.6419], ["La", 0.2753, 0.1445, 0.7387], ["O", 0.2985, 0.6569, 0.7473], ["La", 0.267, 0.7064, 0.6673], ["Nb", 0.9255, 0.1802, 0.8485], ["O", 0.9285, 0.4486, 0.7614], ["O", 0.1661, 0.1656, 0.6944], ["O", 0.3563, 0.7009, 0.845], ["O", 0.5655, 0.7299, 0.748], ["O", 0.5169, 0.9058, 0.804], ["O", 0.9523, 0.2022, 0.8063]]}, "definitions": "The barrier for holes is the channel's valence edge less the insulator's, and that for electrons is the insulator's conduction edge less the channel's. By our own rule, the glass's valence edge passes over one filled level for every 20 anions, which in oxides usually puts it 0.2 to 0.7 eV under the highest, and with nitrogen can put it further. Its conduction edge passes over up to as many empty levels that are spread over fewer than ten atoms.", "run_times": ["r²SCAN and HSE06 on the channel's crystal (4 atoms): 11 s on 16 vCPUs (Intel Xeon).", "melt, quench and vibrations of the glass with PET-MAD, 6 runs (95 atoms): 1,487 to 1,831 s each on 4 vCPUs (AMD EPYC, Intel Xeon).", "r²SCAN relaxation of the glass in the DFT code, 6 runs (95 atoms): 283 to 873 s each on 16 vCPUs (AMD EPYC, Intel Xeon).", "levels of the glass in the DFT code, once with HSE06 and twice with dielectric-dependent PBE0, 6 runs (95 atoms): 254 to 528 s each on 16 vCPUs (AMD EPYC, Intel Xeon).", "melt and quench of the insulator on the channel with PET-MAD, 10 runs (278 atoms): 680 to 1,361 s each on 16 vCPUs (AMD EPYC, Intel Xeon).", "r²SCAN relaxation of the stack in the DFT code, 10 runs (368 atoms): 489 to 1,665 s each on 16 vCPUs (Intel Xeon)."]}